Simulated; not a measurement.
{"formula": "AgGaSiS4", "space_group": "I-4", "property": "point defect", "of": {"defect": "Ag vacancy"}, "method": {"name": "HSE06 supercell at one k-point, with the atoms held where r²SCAN left them after a search in PBEsol, and corrected for its size", "program": "VASP 6.6.1, with our DFT code for the band gap and the permittivities, and pydefect 0.10.1 for the correction", "known_error": "This sort of defect wasn't checked systematically, but donors' levels deeper than 0.1 eV were 0.3 eV from measured ones on average, and anion vacancies' 0.5 eV; it binds localised holes less deeply than our study in r²SCAN, by up to 2 eV in the widest gaps."}, "notes": ["Charges from +1 to −1 were calculated, in a supercell of 56 atoms whose images lie 11.5 Å apart. There, at one mean-value k-point, away from Γ, VASP relaxed eight defect structures with PBEsol, and then, with r²SCAN, the best at each charge that the defect held. A relaxation stops, often at its first step in the second functional, once it is predicted to gain under 4 meV more in the first or 8 meV in the second, and that gain is counted. One that runs out of steps may have up to 50 meV left. The size correction (after Kumagai and Oba) uses a static permittivity of 8.1 to 8.2 by axis.", "Only the nearest neighbours are listed, so longer bonds may be left out.", "The remaining notes are on the crystal's structure and ground state.", "r²SCAN puts Cu's and Ag's filled d levels too high, so such a compound's gap is typically 0.6 to 1.1 eV too narrow, and can close."], "caution": "Some of these results are doubtful; see the notes after them.", "structure": {"cell": {"a": 5.735, "c": 9.425}, "sites": [["Ag", "2a", 0, 0, 0], ["Ga", "2b", 0, 0, 0.5], ["Si", "2c", 0, 0.5, 0.25], ["S", "8g", 0.2093, 0.253, 0.3617]], "relaxed_in": "r²SCAN", "starting_structure": "a calculated one from the Alexandria database"}, "values": {"host_band_gap_eV": 3.56, "stable_charges": [1, 0, -1], "further_charges_may_be_stable": true, "transition_levels": [{"charges": "+1/0", "above_valence_band_eV": 0.06, "below_conduction_band_eV": 3.5}, {"charges": "0/-1", "above_valence_band_eV": 0.09, "below_conduction_band_eV": 3.47}]}, "ground_state": {"method": "r²SCAN", "program": "our DFT code", "energy_above_hull_meV_per_atom": 0, "magnetic_order": "none"}, "notes_on_the_results": {"notes": ["VASP then ran HSE06 on three of the defect's structures and on the perfect cell, with the atoms held. Those are the states that were stable in r²SCAN or might become so, and the hybrid hasn't tested any other charge. The valence-band top is the perfect cell's highest level, moved by r²SCAN's step from its k-point to the true top, and the gap of 3.6 eV is HSE06's by our DFT code.", "As the Fermi level rises through the gap, the defect's charge goes from +1 to 0, then −1. (+1/0) lies 0.06 eV above the valence-band top and 3.50 eV below the conduction-band bottom. (0/−1) lies 0.09 eV above the valence-band top and 3.47 eV below the conduction-band bottom.", "Counting from the valence-band top, the study from r²SCAN's energies, in the same gap, has (0/−1) at 0.29 eV. That study's energy at a charge of 0 isn't plain r²SCAN's, whose self-interaction tends to spread a carrier. The trapped hole's energy is taken from its orbital, as calculated in the same structure without that carrier.", "At a charge of −1, its 4 nearest S (at first 2.55 Å away) move about 0.15 Å inwards. At a charge of 0, with one unpaired electron and 54% of the atoms' spin on two S, its 4 nearest S (at first 2.55 Å away) move about 0.15 Å inwards. At a charge of +1, one S atom nearby moves 1.1 Å, and then has 1 S at 2.10 Å and 1 Ga at 2.34 Å, while one other S atom moves 0.9 Å.", "No starting structure put a second hole into the first one's distortion, so a state with two may lie lower than any here, which would deepen its level or add one.", "The study in r²SCAN has these doubts, which the hybrid hasn't tested. With the Fermi level at the valence-band top, Ga on Ag's site and a distant vacancy of Ga together cost 0.6 eV less, so there this vacancy may turn into such a pair.", "The charge 0 is stable by only 0.01 eV, which is within this method's error, so it may not be stable at all. The level (+1/0) lies so near the valence-band top that the charge +1 may not be stable. HSE06 often makes so wide a gap too narrow, by a few tenths of an eV or, in the widest, by over 2 eV, so levels may lie further from one edge or both than is given, and one just inside the true gap may be missed."]}, "run_times": {"this_property": ["Our DFT code, r²SCAN single point (7 atoms, 4×4×4 k-mesh): 6 s on 4 vCPUs (AMD EPYC).", "Our DFT code, HSE06 single point with band energies (7 atoms, 4×4×4 k-mesh, bands at 3 k-points): 27 s on 16 vCPUs (AMD EPYC).", "Our DFT code, r²SCAN single point with band energies (7 atoms, 5×5×5 k-mesh, bands at 4 k-points): 7 s on 4 vCPUs (AMD EPYC).", "Our DFT code, r²SCAN DFPT Γ-point phonons, permittivity and Born charges with their ground state (7 atoms, 4×4×4 k-mesh, further k-points of its own for the field's response): 15 s on 16 vCPUs (AMD EPYC).", "pydefect, finite-size charge corrections, 13 runs: 2 s each on 4 vCPUs (Intel Xeon), summing to 26 s.", "Its runs, timed or not, include those on the perfect crystal, and the semilocal search for the defect's structures."]}}